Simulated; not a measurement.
{"material": "amorphous La₂Hf₂O₇", "defect": "Nb in place of Hf", "method": "These results are calculated by density functional theory, in the hybrid HSE06 unless a key names another functional. The film is modelled by 6 periodic cells, with no surface, which were chosen from 8 for a low energy and a wide gap. First the learned potential PET-MAD-S 1.6 quenched them from the melt at about 80 K/ps, with springs to keep hot anions from pairing. r²SCAN then aged each by keeping whichever of over 100 local disturbances lowered it, and r²SCAN+rVV10 relaxed it to zero stress. Plain r²SCAN then relaxed its atoms once more. Each site is a random Hf atom of a cell. The film only relaxes about the defect, and isn't melted or annealed with it, so an impurity that was there during growth may be bonded otherwise. Our plane-wave PAW DFT code relaxed each charge at fixed volume and spin, first in r²SCAN (500 eV) from distorted starts and from the neighbouring charges' structures, and then in HSE06 (450 eV) from the best of those, at Γ. Spin–orbit coupling and zero-point motion are left out. Charged cells have Kumagai and Oba's correction, and vertical levels that of Gake et al., both in our own code, with the film's dielectric constants from perturbation theory in r²SCAN, at Γ in one to three of its cells.", "known_error": "In our tests, mostly on vacancies, H and main-group guests in oxides and nitrides, a site's thermodynamic level in HSE06 moved by 0.05 eV in VASP at the same structures (root mean square), by 0.2 in a cell four times as large, and by 0.2 with 60% more starts, which moved a mean of six sites by 0.1. Most hardly moved, and a few by 1 eV or more. Those starts moved HSE06's vertical levels by 0.4 eV, and formation energies in both HSE06 and r²SCAN by 0.2, apart from two sites in Si₃N₄. Where we compared them, HSE06's gaps of such cells lay from about 1.5 eV under measured ones (SiO₂ and AlN) to about 1 over (Nb₂O₅), so whether a level near an edge is in a real film's gap isn't settled.", "check_against_measurements": "In HSE06, eleven vertical levels in amorphous oxides were 0.9 eV from measured absorption, photoemission and detrapping energies (root mean square), which misses our bar of 0.6, though an absorption also has the attraction that these leave out. The error in a change was 1.2 eV, against 2.1 for predicting none. HSE06's thermodynamic levels in two silicate glasses failed against redox potentials in melts: under 80% of pairs were in order, and changes were worse than predicting none. A melt compensates each charge and these cells don't, and the errors follow the defect's charge, by about 1 eV for each unit.", "definitions": "A level is the Fermi level at which two relaxed charges are equal in energy, whatever barrier lies between them. A vertical level keeps the atoms of its first charge, and has no attraction between electron and hole. Each method's edges are its own highest filled and lowest empty levels of the same cell with nothing added. They can be tail states, and they and the film's own traps can lie on the miscoordinated atoms that a fast quench leaves. U is the level at which a charge gains an electron less that at which it loses one. It is given only at sites where every carrier is on or beside the defect, and the spin on the Nb changes in both steps with no bond between anions made or broken, so its mean needn't be the difference of the mean levels. A carrier counts as spread if under about half of it lies in a sphere of 15 atoms' volume. So small a cell can't hold a shallow, hydrogen-like state. A state with no unpaired electron is spin-restricted. Each method has its own state of each charge, which is the lowest that it found, except that one with a spread carrier has to be 0.7 eV lower to count, and one with a carrier trapped elsewhere 0.5 eV. Charges that weren't tried can be lower, as the film itself can trap further carriers. A bond is any contact within 0.45 Å of the covalent radii's sum that no third atom bridges at over 80°. Formation energies have the Fermi level at the method's own valence edge, and exchange atoms with bcc Nb and hcp Hf. They leave out what the glass itself gained, where undoing the defect shows a gain. If the Nb held all the change, its formal valence would be the charge plus 4. An atom's spin or share is that in its Voronoi cell.", "charges_tried": ["+1", "0", "−1"], "site": "3 of 6", "place_angstrom": [0.87, 2.73, 1.65], "bonds_of_the_Hf_that_was_there_in_r2scan": "O at 2.03, O at 2.08, O at 2.10, O at 2.11, O at 2.12, O at 2.15 Å", "the_host_cells_atoms_by_number_of_bonds_in_r2scan": {"Hf": {"5": 3, "6": 16, "7": 1}, "La": {"5": 1, "6": 3, "7": 7, "8": 8, "9": 1}, "O": {"3": 20, "4": 47, "5": 3}}, "structure_before_relaxing_made_from_the_r2scan_host": {"lattice_angstrom": [[11.878, 0.213, 0.035], [0.215, 11.761, 0.107], [0.031, 0.102, 11.601]], "positions_angstrom": {"Hf1": [8.32, 0.22, 1.72], "Hf2": [8.9, 5.42, 9.93], "Hf3": [9.6, 3.2, 1.26], "Hf4": [8.86, 8.99, 3.37], "Hf5": [3.09, 10.81, 6.84], "Hf6": [11.25, 7.83, 5.2], "Hf7": [8.63, 0.11, 5.78], "Hf8": [8.34, 3.37, 7.38], "Hf9": [8.2, 1.29, 10.08], "Hf10": [3.01, 11.13, 1.53], "Hf11": [10.87, 5.51, 7.36], "Hf12": [6.69, 7.65, 9.82], "Hf13": [4.72, 1.98, 1.8], "Hf14": [6.96, 2.97, 3.93], "Hf15": [2.46, 3.64, 7.59], "Hf16": [12.36, 8.85, 8.2], "Hf17": [5.81, 8.55, 2.03], "Hf18": [3.46, 4.99, 1.31], "Hf19": [4.3, 4.86, 4.51], "La20": [11.92, 11.23, 11.11], "La21": [5.7, 1.19, 7.35], "La22": [5.98, 11.13, 4.28], "La23": [7.05, 5.65, 1.49], "La24": [11.6, 6.52, 1.8], "La25": [3.09, 8.28, 11.35], "La26": [5.18, 4.05, 9.68], "La27": [0.02, 12.08, 7.2], "La28": [9.1, 9.24, 11.42], "La29": [11.3, 2.83, 9.51], "La30": [7.27, 6.34, 5.54], "La31": [2.79, 1.07, 9.82], "La32": [2.66, 8.25, 4.17], "La33": [1.42, 5.57, 10.1], "La34": [-1.32, 3.19, 4.52], "La35": [8.71, 8.99, 7.62], "La36": [4.11, 7.35, 7.68], "La37": [5.72, 10.82, 10.55], "La38": [2.62, 1.7, 4.64], "La39": [11.44, -0.19, 3.33], "O40": [7.03, 1.4, 5.2], "O41": [1.76, 3.27, 9.64], "O42": [10.84, 7.6, 7.4], "O43": [2.39, 10.52, -0.37], "O44": [8.33, 1.93, 0.34], "O45": [7.36, 10.03, 2.22], "O46": [9.73, 1.57, 2.54], "O47": [10.02, 0.65, 9.77], "O48": [0.94, 5.0, 7.61], "O49": [10.21, 10.87, 1.39], "O50": [0.65, 0.71, 9.46], "O51": [1.02, 7.27, 0.22], "O52": [3.57, 5.73, 11.05], "O53": [6.6, 7.38, 7.77], "O54": [8.24, 3.83, 5.38], "O55": [6.61, 1.35, 2.47], "O56": [8.28, 1.33, 7.6], "O57": [9.63, 7.95, 1.83], "O58": [4.84, 8.41, 9.79], "O59": [9.13, 5.0, 0.32], "O60": [3.68, 9.11, 6.22], "O61": [1.93, 9.9, 2.62], "O62": [4.82, 9.22, 3.61], "O63": [3.64, 5.18, 8.39], "O64": [3.09, 3.83, 5.69], "O65": [1.45, 10.37, 8.0], "O66": [6.83, 5.65, 10.36], "O67": [10.8, 9.4, 4.0], "O68": [7.43, 9.58, 9.54], "O69": [8.7, 3.3, 9.53], "O70": [5.19, 3.88, 1.0], "O71": [4.59, 9.8, 0.91], "O72": [10.36, 1.11, 5.24], "O73": [10.9, 5.29, 9.55], "O74": [10.77, 5.75, 5.37], "O75": [11.31, 2.68, 0.22], "O76": [8.23, 3.85, 2.61], "O77": [10.13, 10.65, 6.89], "O78": [1.21, 0.68, 1.27], "O79": [7.32, 10.61, 6.35], "O80": [3.87, 0.41, 2.86], "O81": [4.89, 2.86, 3.86], "O82": [4.78, 6.4, 5.62], "O83": [0.61, 7.05, 3.71], "O84": [8.97, 8.03, 5.23], "O85": [11.13, 9.45, 9.7], "O86": [3.12, 5.68, 3.22], "O87": [3.99, 2.48, 8.36], "O88": [1.44, 4.62, 0.89], "O89": [6.41, 3.6, 7.66], "O90": [7.94, 11.42, 11.49], "O91": [1.64, 11.42, 5.45], "O92": [8.78, 5.41, 7.77], "O93": [8.81, 7.41, 9.81], "O94": [6.26, 4.95, 3.9], "O95": [1.96, 7.69, 9.03], "O96": [2.93, 2.95, 2.04], "O97": [4.73, 6.87, 1.54], "O98": [4.23, 11.32, 8.5], "O99": [11.12, 4.16, 2.37], "O100": [0.59, 2.06, 3.55], "O101": [10.52, 3.43, 7.15], "O102": [0.98, 8.34, 6.09], "O103": [6.22, 1.19, 9.64], "O104": [4.39, 12.73, 11.95], "O105": [6.98, 8.09, 11.87], "O106": [1.58, 1.91, 6.97], "O107": [7.24, 7.52, 3.21], "O108": [8.74, 11.14, 3.92], "O109": [4.19, 0.26, 5.72], "Nb110": [0.87, 2.73, 1.65]}}, "gap_in_hse06_ev": 5.34, "gap_in_r2scan_ev": 4.25, "levels": [{"charges": "+1/0", "above_valence_edge_in_hse06_ev": 3.98, "below_conduction_edge_in_hse06_ev": 1.36, "above_valence_edge_in_r2scan_ev": 3.29}, {"charges": "0/−1", "above_valence_edge_in_hse06_ev": 4.57, "below_conduction_edge_in_hse06_ev": 0.78, "above_valence_edge_in_r2scan_ev": 3.79}], "vertical_levels": [{"from_charge": "+1", "to_charge": "0", "above_valence_edge_in_hse06_ev": 5.02, "below_conduction_edge_in_hse06_ev": 0.32}, {"from_charge": "0", "to_charge": "+1", "above_valence_edge_in_hse06_ev": 2.86, "below_conduction_edge_in_hse06_ev": 2.48}, {"from_charge": "0", "to_charge": "−1", "above_valence_edge_in_hse06_ev": 5.51, "below_conduction_edge_in_hse06_ev": -0.17, "notes_on_hse06": ["Here it lies within the conduction band."]}, {"from_charge": "−1", "to_charge": "0", "above_valence_edge_in_hse06_ev": 3.42, "below_conduction_edge_in_hse06_ev": 1.93}], "u_by_charge_in_hse06_ev": {"0": 0.58}, "states_in_hse06": [{"charge": "+1", "unpaired_electrons": 0, "lowest_of_the_charges_tried_at_fermi_levels": "below 3.98 eV", "formation_energy_in_r2scan_ev": 0.02, "correction_included_in_hse06_ev": 0.0, "bonds_of_the_added_Nb": "O at 1.91, O at 1.96, O at 1.98, O at 1.99, O at 2.03, O at 2.13 Å", "unpaired_electrons_tried_in_either_method": [0], "starts": {"HSE06": 1, "r²SCAN": 6}, "largest_force_ev_per_angstrom": 0.025, "relaxed_positions_of_atoms_that_moved_over_0.15_angstrom": {"La32": [2.55, 8.42, 4.18], "La39": [11.27, -0.25, 3.33], "O61": [1.81, 10.14, 2.65], "O78": [1.44, 0.96, 0.99], "O100": [0.64, 2.01, 3.37], "O106": [1.38, 2.09, 6.8]}}, {"charge": "0", "unpaired_electrons": 1, "carriers": "on or beside the defect", "lowest_of_the_charges_tried_at_fermi_levels": "above 3.98 eV and below 4.57 eV", "formation_energy_in_r2scan_ev": 3.32, "bonds_of_the_added_Nb": "O at 2.01, O at 2.04, O at 2.05, O at 2.06, O at 2.13, O at 2.14 Å", "atoms_with_most_spin": [{"atom": "Nb110", "spin": 0.76}], "unpaired_electrons_tried_in_either_method": [1], "starts": {"HSE06": 1, "r²SCAN": 10}, "largest_force_ev_per_angstrom": 0.04}, {"charge": "−1", "unpaired_electrons": 2, "carriers": "on or beside the defect", "lowest_of_the_charges_tried_at_fermi_levels": "above 4.57 eV", "formation_energy_in_r2scan_ev": 7.1, "correction_included_in_hse06_ev": 0.15, "bonds_of_the_added_Nb": "O at 2.09, O at 2.12, O at 2.12, O at 2.13, O at 2.22, O at 2.31 Å", "atoms_with_most_spin": [{"atom": "Nb110", "spin": 1.45}], "other_minima": [{"uncorrected_energy_over_this_in_hse06_ev": 0.09, "unpaired_electrons": 2}, {"uncorrected_energy_over_this_in_hse06_ev": 0.51, "unpaired_electrons": 0}], "unpaired_electrons_tried_in_either_method": [0, 2], "starts": {"HSE06": 3, "r²SCAN": 10}, "largest_force_ev_per_angstrom": 0.033, "relaxed_positions_of_atoms_that_moved_over_0.15_angstrom": {"La32": [2.79, 8.13, 4.16], "La39": [11.31, -0.04, 3.33], "O61": [2.3, 9.45, 2.34], "O78": [1.09, 0.42, 1.52]}}]}